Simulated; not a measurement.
{"formula": "Ba3V2O8", "space_group": "R-3m", "property": "the electronic and static permittivities, Born charges and optical vibrations at Γ", "method": {"name": "the dielectric response, starting from the crystal as relaxed in HSE06", "program": "our DFT code", "run_in": "HSE06", "as_run": ["Our DFT code calculated the response to a field and the vibrations at Γ by perturbation theory in HSE06, for the relaxed crystal. The force constants come from a coarser k-mesh than usual, and are corrected by the change that r²SCAN shows between the two."], "by_quantity": ["birefringence: HSE06, of the electrons alone, at long wavelengths; in size", "refractive index: HSE06, of the electrons alone, at long wavelengths"], "in_general": "Perturbation theory gives the electronic permittivity and, except in most magnets, the Born charges. Where it can't take the ground state's functional, another stands in. Harmonic vibrations give the ions' part. Against measurements, r²SCAN's electronic permittivity was typically 5% off (HSE06's 2%), at worst 31% high or 66% low, and the top frequency 3%. Across 120 crystals, r²SCAN's static permittivity was typically 4% off below 20, and 21% above. Our DFT code gives the electrons' response and force constants. A repeat uses VASP. Our own scripts take slopes where runs give only forces or Berry phases, impose symmetry and sum rules, find the modes, and apply Gonze and Lee's formulas."}, "notes": ["Our DFT code calculated the response to a field and the vibrations at Γ by perturbation theory in HSE06, for the relaxed crystal. The force constants come from a coarser k-mesh than usual, and are corrected by the change that r²SCAN shows between the two."], "structure": {"cell": {"a": 5.806, "c": 21.255}, "sites": [["Ba", "3a", 0, 0, 0], ["Ba", "6c", 0, 0, 0.2052], ["V", "6c", 0, 0, 0.407], ["O", "6c", 0, 0, 0.3279], ["O", "18h", 0.1598, 0.8402, 0.5662]], "relaxed_in": "HSE06", "starting_structure": "a measured one from the Crystallography Open Database"}, "values": {"electronic_permittivity": 3.51, "static_permittivity": 22.0, "refractive_index": 1.872, "birefringence": 0.013, "lowest_optical_vibration_at_Γ_in_cm⁻¹": 38, "highest_vibration_at_Γ_without_the_longitudinal_shift_in_cm⁻¹": 899, "highest_vibration_at_Γ_with_the_longitudinal_shift_in_cm⁻¹": 961}, "notes_on_the_results": {"notes": ["Electronic permittivity ε∞, with the ions held: 3.49 in the plane of a and b and 3.54 along c, with a mean of 3.51. Well below the gap and above the vibrations, the mean gives a refractive index of 1.872, and the birefringence is 0.013, with the higher index for a field along c.", "Born charges in e, as means over directions: Ba1 +2.75, Ba2 +3.02 (principal values +2.81, +2.81 and +3.44), V +3.56, O1 −1.86 (principal values −3.62, −0.98 and −0.98), O2 −2.03 (principal values −3.43, −1.34 and −1.32).", "Static permittivity, with the ions free and the cell held: 27.5 in the plane of a and b and 11.0 along c, with a mean of 22.0. Of the 18.4 that the ions add to the mean, 7.35 comes from the vibration at 92 cm⁻¹ (kinetic energy 50% Ba, 36% O and 14% V), 7.05 from that at 38 cm⁻¹ (69% Ba and 29% O) and 2.05 from that at 153 cm⁻¹ (36% Ba, 34% O and 30% V). The polar vibrations' mean frequency, weighted by what each adds and taken over inverse squares, is 56 cm⁻¹.", "Optical vibrations at Γ, without the longitudinal shift, run from 38 to 899 cm⁻¹, and number 36. The lowest one's kinetic energy is 69% Ba and 29% O, and the highest one's 94% O. With the field that a long polar wave brings, the highest frequency in any direction is 961 cm⁻¹, and that vibration's kinetic energy is 73% O and 27% V."]}, "run_times": {"this_calculation": ["Our DFT code, HSE06 DFPT Γ-point phonons with their ground state (13 atoms, 25 k-points): 2.4 min on 16 vCPUs (AMD EPYC).", "Our DFT code, r²SCAN DFPT Γ-point phonons with their ground state, 2 runs (13 atoms): 9 s (25 k-points) and 12 s (4×4×4 k-mesh) on 16 vCPUs (AMD EPYC).", "Our DFT code, HSE06 single point (13 atoms, 16 k-points): 6 s on 16 vCPUs (AMD EPYC).", "Our DFT code, HSE06 DFPT permittivity and Born charges with their ground state (13 atoms, 16 k-points): 90 s on 16 vCPUs (AMD EPYC).", "Together these used 69 vCPU-minutes."]}}